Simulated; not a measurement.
{"formula": "Sn(NH2)2F2", "space_group": "C2/m", "property": "electronic permittivity and Born charges", "method": {"name": "HSE06 perturbation theory, with the ions held, on the structure from r²SCAN+rVV10", "program": "dft", "known_error": "In our tests of HSE06 on 19 crystals without moments, the electronic permittivity was typically 2% from the measured one, and at worst 35% too low, but no tested crystal was molecular or hydrogen-bonded."}, "notes": ["The indices and the reflectance, at normal incidence, hold well below the gap and above the vibrations, and the polarisability is by Clausius and Mossotti's relation. A single permittivity is a mean over directions, and the single index and the reflectance follow from the mean electronic permittivity. The principal indices are listed lowest first, and the birefringence is their spread.", "Tensors have x along a and y in the plane of a and b, and a Born tensor is that of the atom at its site's listed position, with a row for each direction of the field. An element's sites are numbered in the structure's order.", "The structure's stability wasn't tested in HSE06.", "The values leave out spin–orbit coupling.", "The remaining notes are on the crystal's structure and ground state.", "The gap in r²SCAN+rVV10 is typically 20 to 30% too narrow, by our tests."], "structure": {"cell": {"a": 10.676, "b": 3.265, "c": 4.974, "beta": 107.35}, "sites": [["Sn", "2a", 0, 0, 0], ["N", "4i", 0.3891, 0, 0.7629], ["H", "4i", 0.294, 0, 0.7696], ["H", "4i", 0.3872, 0, 0.5567], ["F", "4i", 0.1195, 0, 0.7548]], "relaxed_in": "r²SCAN+rVV10", "starting_structure": "a measured one, of the deuterated compound, from the Crystallography Open Database"}, "values": {"electronic_permittivity": 2.68, "refractive_index": 1.64, "principal_refractive_indices": [1.574, 1.592, 1.743], "birefringence": 0.169, "reflectance_below_the_gap": 0.058, "electronic_polarisability_Å3_per_formula_unit": 7.1, "electronic_permittivity_tensor": [[2.53, 0, 0.01], [0, 3.04, 0], [0.01, 0, 2.48]], "born_charges_e": [{"site": "Sn", "mean": 3.67, "tensor": [[3.31, 0, -0.23], [0, 4.4, 0], [-0.25, 0, 3.29]]}, {"site": "N", "mean": -1.37, "tensor": [[-1.17, 0, -0.14], [0, -1.8, 0], [-0.14, 0, -1.14]]}, {"site": "H1", "mean": 0.42, "tensor": [[0.81, 0, -0.05], [0, 0.22, 0], [0.04, 0, 0.22]]}, {"site": "H2", "mean": 0.34, "tensor": [[0.25, 0, -0.05], [0, 0.33, 0], [-0.14, 0, 0.43]]}, {"site": "F", "mean": -1.21, "tensor": [[-1.54, 0, 0.36], [0, -0.95, 0], [0.37, 0, -1.15]]}]}, "ground_state": {"method": "r²SCAN+rVV10", "program": "dft", "energy_above_hull_meV_per_atom": 0, "magnetic_order": "none"}, "run_times": {"this_property": ["HSE06 single point (9 atoms, 36 k-points): 5 s on 16 vCPUs (AMD EPYC).", "HSE06 DFPT permittivity and Born charges with their ground state (9 atoms, 36 k-points, further k-points of its own for the field's response): 22 s on 16 vCPUs (AMD EPYC).", "Together these used 7.2 vCPU-minutes."]}}